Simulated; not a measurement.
{"formula": "ZrIrBi", "space_group": "F-43m", "property": "Pockels effect", "method": {"name": "r²SCAN perturbation theory for χ⁽²⁾, the Raman tensors, the Born charges and the vibrations at Γ, in a clamped cell at 0 K and at low optical frequency", "program": "The DFT code, with our own scripts for combining those by Veithen, Gonze and Ghosez's formula", "known_error": "The error of these figures isn't known, since our tests against measurement counted no such run."}, "notes": ["A direction in square brackets is a lattice vector's.", "If spin–orbit coupling, which this response leaves out, makes the real gap narrower than r²SCAN's is without it, the electrons' response is probably larger, and if it closes or inverts the gap these values don't hold.", "The remaining notes are on the crystal's structure and ground state.", "Without spin–orbit coupling, the gap in r²SCAN of a compound of Pb, Bi or Po can be far wider than the real one, as it is in PbTe and Bi₂Te₃.", "With spin–orbit coupling a gap in r²SCAN is usually too narrow, so it needn't be nearer the real one than the gap without."], "caution": "Some of these results are doubtful; see the notes after them.", "values": {"largest_r_pm_per_V": null, "largest_n3r_pm_per_V": null, "largest_n3r_over_the_permittivity_along_the_field_pm_per_V": null}, "structure": {"cell": {"a": 6.443}, "sites": [["Zr", "4a", 0, 0, 0], ["Ir", "4c", 0.25, 0.25, 0.25], ["Bi", "4b", 0.5, 0.5, 0.5]], "relaxed_in": "r²SCAN", "starting_structure": "a calculated one, made by putting other elements into a structure from the Materials Project or the Crystallography Open Database and relaxing it with the learned potential PET-OMat"}, "ground_state": {"method": "r²SCAN", "program": "dft", "energy_above_hull_meV_per_atom": 0, "magnetic_order": "none"}, "notes_on_the_results": {"notes": ["This run failed a check, so its figures are only in these notes, as calculated, and aren't given as values. In r²SCAN the least direct gap is only 0.55 eV, under our limit of 0.7 eV, below which a response of third order depends strongly on the gap, and may not be converged.", "The electrons' response keeps r²SCAN's own gap, which is about 0.6 eV on its k-mesh, though a mesh can miss the band edges. The cell is clamped, as above its acoustic resonances, so the part that a piezoelectric strain adds is left out.", "r in pm/V, with its electrons' and its ions' parts in brackets, and x, y and z along a, b and c: r₄₁ = +7.50 (+8.89, −1.38), and symmetry gives the rest.", "The largest coefficient for any polarisation of the light and direction of the field is 8.67 pm/V, for light polarised along [111] and a field along [111]. The clamped permittivity along that field is 24.6.", "Of that coefficient, taken as positive, the electrons give +10.3 pm/V and the ions −1.60. The ions' largest parts come from the vibrations at 147 cm⁻¹ (−0.84 pm/V, with its kinetic energy 55% on Bi and 42% on Ir) and 182 cm⁻¹ (−0.75 pm/V, with 78% on Zr and 19% on Ir).", "The electrons' refractive index n at low frequency is 4.279. A field E changes the refractive index n by −n³rE/2.", "The product n³r reaches 679 pm/V, for about the same light and field as r.", "The ratio of n³r to the clamped permittivity along the field reaches 27.6 pm/V, for about the same light and field as r."]}, "run_times": {"this_property": ["r²SCAN DFPT Raman tensors and χ⁽²⁾ with their ground state (3 atoms, 5×5×5 k-mesh, 9×9×9 k-mesh for the density and further k-points of its own for the field's response): 40 s on 16 vCPUs (AMD EPYC).", "r²SCAN DFPT Γ-point phonons, permittivity and Born charges with their ground state (3 atoms, 8×8×8 k-mesh, further k-points of its own for the field's response): 36 s on 4 vCPUs (AMD EPYC).", "Together these used 13 vCPU-minutes."]}}